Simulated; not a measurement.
{"material": "amorphous Si₅₆Mg₄₄ oxynitride with 28% N", "family": "silicate, aluminate and oxynitride glasses", "design": {"Al": 0, "Mg": 44, "Sr": 0, "La": 0, "Y": 0, "Sc": 0, "Ta": 0, "Ti": 0, "nitrogen": 28}, "nominal_atomic_percent": {"Si": 23.64, "Mg": 18.58, "O": 41.6, "N": 16.18}, "method": "A learned potential (a NEP fitted to r²SCAN) cooled 16 melts of about 400 atoms from 4020 K at 7 K/ps in LAMMPS. Anions were kept from pairing in the melts, and any percentage of N in the name is of the anions. The densities and neighbours are the potential's, at 300 K, over the 16 that stayed amorphous. The mean coordination counts the anions around a cation, which lie within 2.7 Å of Mg and 2.1 Å of Si, or 0.1 Å more for nitrogen. The neighbours are counted in the same way. The rest are means over small cells, which the potential quenched faster. r²SCAN in the DFT code relaxed the atoms without spin, in a cell whose volume the potential had set, and HSE06 was run on the result. A gap lies between a cell's highest filled and lowest empty levels at Γ, so tail and defect states count. The formation energy is from the elements' crystals and O₂ and N₂ molecules, with no correction. The quench is many orders of magnitude faster than any real melt's, and the glass has no hydrogen or pores, so a deposited film may be denser or lighter. This composition may crystallise, unmix or lose nitrogen when it is really melted.", "check_against_measurements": {"summary": "This method's density was compared with 56 measurements on bulk silicate, aluminate and oxynitride glasses, of which 23 were new after the potential's last refit. It was 4% low on average and 11% low at worst, in the only glass with Ta, and a change between two glasses was off by 3.7% (root mean square). Only one glass had Ti, and every one with nitrogen also had Mg, Sr, Sc, Y or La. The number density is the same quantity over the known mean mass, so it has the same errors. No deposited film was compared, and nor was any gap, formation energy or coordination number.", "properties": {"density": {"bar": "met", "least_change_taken_as_resolved": "8%"}, "number density": {"bar": "met", "least_change_taken_as_resolved": "8%"}}}, "density_g_per_cm3": {"mean": 2.742, "standard_error": 0.009}, "atoms_per_nm3": {"mean": 82.256, "standard_error": 0.262}, "mean_coordination": {"mean": 4.325, "standard_error": 0.01}, "formation_energy_ev_per_atom": {"mean": -2.356, "standard_error": 0.007}, "r2scan_gap_ev": {"mean": 3.233, "standard_error": 0.111}, "hse06_gap_ev": {"mean": 4.152, "standard_error": 0.115}, "each_glass_density_g_per_cm3": [2.717, 2.723, 2.721, 2.748, 2.719, 2.799, 2.759, 2.708, 2.738, 2.689, 2.808, 2.723, 2.796, 2.72, 2.768, 2.741], "neighbours": {"Mg": {"O": {"number": 3.687, "distance_angstrom": 2.092}, "N": {"number": 1.048, "distance_angstrom": 2.21}}, "Si": {"O": {"number": 2.428, "distance_angstrom": 1.652}, "N": {"number": 1.574, "distance_angstrom": 1.72}}}, "small_cells": {"asked": 6, "relaxed": 6, "with_hse06": 6, "whose_relaxation_ended_early": 0, "with_crystalline_order": 0}, "run_times": ["a learned potential's quench at 7 K/ps in LAMMPS, 4 melts to a run, 4 runs (398 to 405 atoms): 3,755 to 3,980 s each on 4 vCPUs (AMD EPYC).", "a learned potential's quench of 6 small cells in LAMMPS (76 atoms): 263 s on 4 vCPUs (AMD EPYC).", "r²SCAN relaxation, 6 runs (76 to 83 atoms): 20 to 39 s each on 16 vCPUs (Intel Xeon).", "r²SCAN single point, 6 runs (76 to 83 atoms): 8 to 13 s each on 16 vCPUs (Intel Xeon).", "HSE06 single point, 6 runs (76 to 83 atoms): 19 to 48 s each on 16 vCPUs (Intel Xeon)."]}